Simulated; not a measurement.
{"formula": "Ag2GeSiSe4", "space_group": "Pmn2_1", "property": "effective masses", "method": {"name": "r²SCAN+rVV10 without spin–orbit coupling or phonons, as the bare bands' conductivity masses, averaged over each edge's carriers at 300 K", "program": "The DFT code and BoltzTraP2 26.3.1", "known_error": "In our tests against HSE06 with spin–orbit coupling, r²SCAN's mean masses were 8% off for the electrons of 12 semiconductors and 13% off for the holes of nine, which were mostly too light."}, "notes": ["A carrier's mass is the harmonic mean over directions.", "The distance to the next band is the least at one k-point, among the states within 0.1 eV of the edge.", "Coordinates of k are in the reciprocal axes of the conventional cell.", "The remaining notes are on the crystal's structure and ground state.", "r²SCAN+rVV10 puts Cu's and Ag's filled d levels too high, so such a compound's gap is typically 0.6 to 1.1 eV too narrow, and can close."], "structure": {"cell": {"a": 9.203, "b": 6.712, "c": 6.356}, "sites": [["Ag", "4b", 0.253, 0.2, 0], ["Ge", "2a", 0, 0.2827, 0.4635], ["Si", "2a", 0, 0.6548, 0.9952], ["Se", "2a", 0, 0.3349, 0.8665], ["Se", "2a", 0, 0.6455, 0.3615], ["Se", "4b", 0.2101, 0.8092, 0.9084]], "relaxed_in": "r²SCAN+rVV10", "starting_structure": "a calculated one from the Alexandria database"}, "values": {"electron_mass_mₑ": 0.54, "electron_masses_by_direction_mₑ": {"along c": 0.34, "along a": 0.51, "along b": 1.7}, "electron_density_of_states_mass_mₑ": 1.0, "effective_density_of_conduction_states_at_300_K_per_cm3": 2.6e+19, "conduction_bottom_at": "near k = (0, 0.5, 0.39)", "distance_to_the_next_conduction_band_eV": 0.08, "hole_mass_mₑ": 0.52, "hole_masses_by_direction_mₑ": {"along a": 0.25, "along b": 0.64, "along c": 3.2}, "hole_density_of_states_mass_mₑ": 1.4, "effective_density_of_valence_states_at_300_K_per_cm3": 4.1e+19, "valence_top_at": "near k = (0.46, 0.5, 0.03)", "distance_to_the_next_valence_band_eV": 0.0}, "ground_state": {"method": "r²SCAN+rVV10", "program": "dft", "energy_above_hull_meV_per_atom": 54, "magnetic_order": "none"}, "run_times": {"this_property": ["r²SCAN+rVV10 single point with band energies, 6 runs (16 atoms, 24 k-points): from 17 s (bands at 36 k-points) to 61 s (bands at 320 k-points) on 16 vCPUs (AMD EPYC), summing to 5.2 min.", "r²SCAN+rVV10 single point with band energies (16 atoms, 24 k-points, bands at 2 k-points): 17 s on 4 vCPUs (AMD EPYC).", "BoltzTraP2, band interpolation and Boltzmann transport (16 atoms, 6 bands, 688 irreducible k-points): 20 s on 4 vCPUs (AMD EPYC).", "Together these used 85 vCPU-minutes."]}}